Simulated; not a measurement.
{"formula": "MnV2(PO4)3", "space_group": "C2/c", "property": "band gap", "method": {"name": "HSE06, without phonons or spin–orbit coupling", "program": "dft", "known_error": "In our tests HSE06 and r²SCAN disagreed on which magnets are half-metals, as on Co₂MnSi and Co₂FeSi, and we have no test of one spin's gap against measurement."}, "notes": ["HSE06 exaggerates a metal's splitting of the spins, and can make a half-metal of one that really has no such gap, or no moments.", "The calculation keeps the crystal's symmetry, so it could miss a gap that needs orbitals or charges to order, or atoms to pair.", "The remaining notes are on the crystal's structure and ground state.", "The crystal's structure is within 0.1 Å of space group R-3c.", "r²SCAN+U can choose the wrong magnetic order, or give one to a crystal that really has none.", "With a U, an order of the d orbitals can distort a crystal far more than it really does."], "caution": "The crystal's structure or ground state is in some doubt; see the notes after the results.", "structure": {"cell": {"a": 14.715, "b": 8.558, "c": 8.496, "beta": 125.02}, "sites": [["Mn", "4c", 0.25, 0.25, 0], ["V", "8f", 0.1065, 0.2492, 0.1417], ["P", "4e", 0, 0.5404, 0.25], ["P", "8f", 0.1458, 0.1052, 0.5404], ["O", "8f", 0.035, 0.154, 0.5017], ["O", "8f", 0.0617, 0.4424, 0.1909], ["O", "8f", 0.0882, 0.3522, 0.9144], ["O", "8f", 0.1571, 0.1549, 0.3802], ["O", "8f", 0.161, 0.0736, 0.0565], ["O", "8f", 0.2358, 0.1795, 0.7354]], "relaxed_in": "r²SCAN+U (U = 1.7 eV on Mn and 1 eV on V)", "starting_structure": "a calculated one from the Materials Project"}, "values": {"band_gap_eV": 0.0, "gap_of_one_spin_eV": 4.34, "sizes_of_the_largest_moments_within_atomic_spheres_μB": {"Mn": 4.35, "V": 1.18}}, "ground_state": {"method": "r²SCAN+U", "program": "dft", "energy_above_hull_meV_per_atom": 4, "band_gap_eV": 0.0, "magnetic_order": "ferrimagnetic", "kind_of_order_is_decided_in_this_method": false}, "notes_on_the_results": {"notes": ["The bands touch, cross or nearly do, so any gap is under 0.05 eV.", "The band edges aren't followed once the gap has closed, so how far the bands overlap or have crossed is unknown.", "It is a half-metal in HSE06: the majority spin has a gap of 4.34 eV, with the Fermi level about 1.8 eV above the gap's lower edge.", "In r²SCAN+U it is a half-metal too.", "The remaining notes are on the crystal's structure and ground state.", "The crystal's relaxation began in space group R-3c with 36 atoms in the primitive cell, and didn't keep that symmetry.", "The magnetic order is undecided, since the lowest states are too close to rank with confidence.", "The ground state's Fermi level lies about 0.6 eV above a gap of about 0.4 eV, with 4 electrons between them for every 36 atoms, and about 0.2 eV below a gap of about 0.5 eV, with 2 holes between them for every 36 atoms.", "The crystal comes out as a metal with its U, which suits insulators: a U favours moments, and an order of charges or orbitals that would open a gap can be missed."]}, "run_times": {"this_property": ["HSE06 single point with band energies, 2 runs (36 atoms, 48 k-points, bands at 9 k-points, spin-polarised): 14 to 20 min each on 32 vCPUs (AMD EPYC).", "PBEsol+U single point, 2 runs (36 atoms, 6 k-points, spin-polarised): 27 to 46 s each on 4 vCPUs (AMD EPYC).", "PBEsol+U search for the lowest filling of the orbitals (36 atoms, 6 k-points, spin-polarised, light settings): 2.9 min on 4 vCPUs (AMD EPYC).", "Together these used 18 vCPU-hours."]}}